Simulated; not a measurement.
{"formula": "FrAs4O6At", "space_group": "P6/mmm", "property": "effective masses", "method": {"name": "r²SCAN+rVV10 without spin–orbit coupling or phonons, as the bare bands' conductivity masses, averaged over each edge's carriers at 300 K", "program": "The DFT code and BoltzTraP2 26.3.1", "known_error": "Without spin–orbit coupling, masses in compounds of Tl, Pb, Bi, Po or At can be far off, and in our tests on two lead chalcogenides were about four times the measured ones or more."}, "notes": ["A carrier's mass is the harmonic mean over directions.", "The distance to the next band is the least at one k-point, among the states within 0.1 eV of the edge.", "Spin–orbit coupling on its heavy atoms can change the masses markedly.", "Values are capped at 50 mₑ. A heavier mass is only rough, and the interpolation's noise can make it far too light.", "The remaining notes are on the crystal's structure and ground state.", "Nearly all the compounds of At and Fr from which the hull is built are copies of like elements' compounds, so a missing competing phase is likelier than usual.", "Spin–orbit coupling, left out unless a result names it, is strong in At. In our r²SCAN tests it raised four astatides' formation energies by 0.2 eV per At atom, lowered KAtF₄'s by as much, and narrowed the astatides' gaps by up to 0.9 eV.", "The gap in r²SCAN+rVV10 is typically 20 to 30% too narrow, by our tests.", "With spin–orbit coupling a gap in r²SCAN+rVV10 is usually too narrow, so it needn't be nearer the real one than the gap without."], "values": {"electron_mass_mₑ": 0.39, "electron_masses_by_direction_mₑ": {"in the ab plane": 0.3, "along c": 1.0}, "electron_density_of_states_mass_mₑ": 0.43, "effective_density_of_conduction_states_at_300_K_per_cm3": 7e+18, "conduction_bottom_at": "Γ", "distance_to_the_next_conduction_band_eV": 0.24, "hole_mass_mₑ": 0.9, "hole_masses_by_direction_mₑ": {"in the ab plane": 0.6, "along c": "over 50"}, "hole_density_of_states_mass_mₑ": 3.9, "effective_density_of_valence_states_at_300_K_per_cm3": 2e+20, "valence_top_at": "L", "distance_to_the_next_valence_band_eV": 1.23}, "structure": {"cell": {"a": 5.308, "c": 9.965}, "sites": [["Fr", "1a", 0, 0, 0], ["As", "4h", "1/3", "2/3", 0.299], ["O", "6i", 0.5, 0, 0.2016], ["At", "1b", 0, 0, 0.5]], "relaxed_in": "r²SCAN+rVV10", "starting_structure": "a guess, made by putting other elements into another crystal's structure, with its cell estimated from like compounds, by learned potentials and a fit to DFT's volumes"}, "ground_state": {"method": "r²SCAN+rVV10", "program": "dft", "energy_above_hull_meV_per_atom": 0, "magnetic_order": "none"}, "notes_on_the_results": {"notes": ["Holes, whose edge lies at L: 0.60 mₑ in the ab plane and 4400 along c, with a harmonic mean of 0.90. Their density-of-states mass, with all bands and valleys, is 3.95 mₑ. At the edge's own wavevector, the next band lies 1.46 eV lower. Among the states within 0.1 eV of the edge, that vertical distance falls to about 1.23 eV."]}, "run_times": {"this_property": ["r²SCAN+rVV10 single point with band energies, 2 runs (12 atoms, 75 k-points): 26 s (bands at 30 k-points) and 26 s (bands at 1 k-point) on 4 vCPUs (Intel Xeon).", "r²SCAN+rVV10 single point with band energies, 4 runs (12 atoms, 75 k-points): from 8 s (bands at 154 k-points) to 49 s (bands at 320 k-points) on 16 vCPUs, summing to 90 s.", "BoltzTraP2, band interpolation and Boltzmann transport (12 atoms, 4 bands, 278 irreducible k-points): 6 s on 4 vCPUs (AMD EPYC).", "Together these used 28 vCPU-minutes."]}}